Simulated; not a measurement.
{"formula": "CdCo2Br6", "space_group": "C2/m", "property": "relaxed structure and formation energy", "method": {"name": "r²SCAN+U+rVV10 (U = 2.3 eV on Co)", "program": "dft", "known_error": "On oxides and halides with a U in our tests, it missed measured formation enthalpies by 0.03 eV per atom and volumes by 2% on average. Its competing phases and elements may have used any of our builds. Put on one zero, their energies agreed within 0.13 meV per atom in nine of ten, but about one magnetic run in fifty ended in another state."}, "notes": ["A learned potential took the relaxation's first steps, and DFT finished it. No distortion of lower symmetry was looked for, except any that an order of spins or orbitals brings, so the crystal may be unstable against one.", "The hull is built from a list of measured and predicted phases of these elements, in the same method. Most of those were relaxed by a learned potential and then loosely by DFT, which in a few left the potential's cell as it was.", "The energies of the metals with a U, and of O₂, F₂ and Cl₂, each have a shift that is fitted to measured formation enthalpies.", "A label such as Br1 counts that element's sites, in the structure's order.", "The formation energy is relative to hcp Cd, Co's fitted energy and solid Br₂.", "Our list of phases has no other structure of this formula, so none was compared.", "Its gap is called direct or indirect in the zone of the magnetic cell, which is twice as large as the crystal's primitive cell and folds its bands.", "In our tests on five chlorides and bromides, the gap in r²SCAN with a U was up to 1.5 eV too narrow.", "r²SCAN+U+rVV10 can choose the wrong magnetic order, or give one to a crystal that really has none."], "caution": "Some of these results are doubtful; see the notes after them.", "values": {"formation_energy_eV_per_atom": -0.728, "energy_above_hull_meV_per_atom": 74, "band_gap_eV": 2.79, "gap_is_direct": true, "least_direct_gap_eV": 2.79, "density_g_per_cm3": 4.46, "volume_Å3_per_atom": 29.39, "magnetic_order": "antiferromagnetic", "kind_of_order_is_decided_in_this_method": true, "net_moment_μB_per_formula_unit": 0.0, "dimensions_of_bonding": 2, "is_polar": false, "nearest_neighbours_Å": {"Co–Br": 2.4, "Cd–Br": 2.7}, "neighbours": {"Cd": "6 Br (2 at 2.70 and 4 at 2.80 Å) [CdBr₆ octahedron]", "Co": "4 Br (1 at 2.40, 2 at 2.43 and 1 at 2.46 Å) [CoBr₄ tetrahedron]", "Br1": "1 Co at 2.40 Å and 1 Cd at 2.70 Å (Co–Br–Cd 120°)", "Br2": "2 Co at 2.43 Å (109° apart)", "Br3": "1 Co at 2.46 Å and 2 Cd at 2.80 Å"}, "shortest_distances_of_other_pairs_Å": {"Cd–Cd": 3.96, "Co–Co": 3.96}, "lowest_mixture_of_other_formulas": [{"formula": "CoBr2", "space_group": "P-3m1", "share_of_atoms": 0.667, "formation_energy_eV_per_atom": -0.679, "structure_is_from": "the Materials Project"}, {"formula": "CdBr2", "space_group": "P6_3mc", "share_of_atoms": 0.333, "formation_energy_eV_per_atom": -1.048, "structure_is_from": "the Materials Project"}], "energy_above_that_mixture_meV_per_atom": 74}, "structure": {"cell": {"a": 12.869, "b": 3.963, "c": 10.445, "beta": 96.79}, "sites": [["Cd", "2a", 0, 0, 0], ["Co", "4i", 0.288, 0, 0.2739], ["Br", "4i", 0.1006, 0, 0.2416], ["Br", "4i", 0.1509, 0, 0.6046], ["Br", "4i", 0.3628, 0, 0.0681]], "relaxed_in": "r²SCAN+U+rVV10 (U = 2.3 eV on Co)", "before_relaxation": {"source": "a calculated one from the Alexandria database", "space_group": "C2/m", "cell": {"a": 13.127, "b": 3.996, "c": 11.032, "beta": 97.61}, "sites": [["Cd", "2a", 0, 0, 0], ["Co", "4i", 0.2929, 0, 0.2629], ["Br", "4i", 0.1107, 0, 0.2317], ["Br", "4i", 0.1499, 0, 0.6234], ["Br", "4i", 0.3663, 0, 0.0715]]}}, "notes_on_the_results": {"notes": ["Through its 6 Br, Cd shares edges with 2 Cd, and corners with 6 Co. Through its 4 Br, Co shares corners with 3 Cd and 2 Co (Co–Br–Co 109°).", "The strongest bonds, judged by their lengths, form layers, and the shortest contact between those is Br–Br at 3.77 Å.", "Occupations of the d shells' natural orbitals, out of 1 for each spin, with U = 2.3 eV on Co: Co, majority 1.00 × 5 and minority 0.99 × 2, 0.13, 0.11, 0.10.", "The electrons with a U may settle in several states, and this is the lowest that a search found in this cell."]}, "run_times": {"relaxation_and_ground_state": ["The learned potential PET-OMat, first guess at the structure, which DFT may not use (9 atoms): 12 s on 4 vCPUs (AMD EPYC).", "r²SCAN+U+rVV10 single point, 14 runs: from 4 s (9 atoms, 24 k-points, light settings) to 9 s (18 atoms, 15 k-points, spin-polarised, light settings) on 4 vCPUs (AMD EPYC), summing to 1.8 min.", "r²SCAN+U+rVV10 single point, 4 runs (18 atoms, 12 k-points, spin-polarised, light settings): 4 to 10 s each on 16 vCPUs, summing to 26 s.", "r²SCAN+U+rVV10 search for the lowest filling of the orbitals, 2 runs (spin-polarised, light settings): 20 s (18 atoms, 6 k-points) and 49 s (9 atoms, 15 k-points) on 4 vCPUs (AMD EPYC).", "r²SCAN+U+rVV10 relaxation, 4 runs (spin-polarised): from 11 s (9 atoms, 40 k-points, 8 steps) to 27 s (18 atoms, 96 k-points, 5 steps) on 16 vCPUs (AMD EPYC), summing to 60 s.", "r²SCAN+U+rVV10 single point with band energies, 3 runs (18 atoms, 96 k-points, spin-polarised): from 40 s (bands at 30 k-points) to 91 s (bands at 92 k-points) on 16 vCPUs (Intel Xeon), summing to 3.2 min.", "Together these used 87 vCPU-minutes."]}}